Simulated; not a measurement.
{"formula": "Ac2MgFeO6", "space_group": "C2/m", "property": "magnetic ordering temperature, exchange couplings and magnons", "method": {"name": "r²SCAN+U (U = 2.5 eV on Fe) fit to collinear orders' energies, with a classical Monte Carlo", "program": "The DFT code and UppASD 6.0.2", "known_error": "On oxides and fluorides with a U it was mostly too low, and came within a quarter of the measured ordering temperature for 7 of 9 in our first test but only 1 of 11 in a second, where it gave 0.1 to 2 times the measured one, and it was far too high for a ferromagnetic iodide."}, "notes": ["These values belong to the calculated collinear order, which may well not be the real one, and another order would have others.", "The couplings are from the energies of collinear orders, with the relaxed crystal held. 18 runs were made, in cells of up to 40 atoms. The k-meshes have 36 to 90 points.", "The Curie–Weiss temperature is much rougher than an ordering temperature, and can have the wrong sign where couplings compete.", "A coupling's neighbours are the number of such pairs that an atom of its first site has, on average.", "With the same couplings, quantum spins S would have mean-field and Curie–Weiss temperatures (S + 1)/S times as large as these classical ones.", "With a U the couplings and magnons may still be too strong. Classical spins order too low, which can hide that in the temperature.", "The values leave out spin–orbit coupling.", "The remaining notes are on the crystal's structure and ground state.", "In our tests on oxides, the gap in r²SCAN with a U missed measured ones by 0.5 eV on average, and was about as often too wide as too narrow.", "r²SCAN+U can choose the wrong magnetic order, or give one to a crystal that really has none."], "caution": "Some of these results are doubtful; see the notes after them.", "values": {"curie_temperature_K": 11, "mean_field_temperature_K": 21, "curie_weiss_temperature_K": 21, "model_keeps_the_order": true, "magnon_bandwidth_meV": 9.2, "spin_wave_stiffness_meV_Å2": 5.4, "exchange_stiffness_pJ_per_m": 0.07, "mean_spins_with_what_they_induce_μB": {"Fe": 4.0}, "chief_couplings": [{"pair": "Fe–Fe", "distance_Å": 5.51, "neighbours": 2, "J_meV": -1.09}, {"pair": "Fe–Fe", "distance_Å": 5.56, "neighbours": 2, "J_meV": -0.53}, {"pair": "Fe–Fe", "distance_Å": 5.62, "neighbours": 4, "J_meV": 1.6}, {"pair": "Fe–Fe", "distance_Å": 5.67, "neighbours": 4, "J_meV": 0.71}, {"pair": "Fe–Fe", "distance_Å": 8.14, "neighbours": 2, "J_meV": -0.32}]}, "structure": {"cell": {"a": 9.8, "b": 5.512, "c": 5.56, "beta": 123.83}, "sites": [["Mg", "2a", 0, 0, 0], ["Fe", "2d", 0, 0.5, 0.5], ["Ac", "4i", 0.249, 0, 0.7484], ["O", "4i", 0.2464, 0, 0.2026], ["O", "8j", 0.0225, 0.2607, 0.2853]], "relaxed_in": "r²SCAN+U (U = 2.5 eV on Fe)", "starting_structure": "a calculated one from the Alexandria database"}, "ground_state": {"method": "r²SCAN+U", "program": "dft", "energy_above_hull_meV_per_atom": 0, "magnetic_order": "ferromagnetic", "kind_of_order_is_decided_in_this_method": false}, "notes_on_the_results": {"notes": ["They are fitted to E = −Σ J e·e over pairs of unit vectors, so a positive J favours parallel spins. There are 6 couplings, out to 8.1 Å, which take in those of longer bonds. Of the couplings, 1 is too small to tell from none, and taken as none. The fit misses the energies by 0.30 meV per spin, where those energies span 9.7 meV per spin. So large a misfit could hide weak couplings that matter, so the results are rough.", "All of one atom's couplings add up to: Fe +5.35 meV.", "In the model this order is stable against every small turn, so no spiral, canting or other order lies lower.", "Couplings that oppose this order cancel 42% of those that favour it. The Monte Carlo's figure is sensitive to errors in that share.", "The magnons are from linear spin-wave theory without anisotropy. Their stiffness is the geometric mean of three principal values that run from 0.96 to 32 meV Å².", "The remaining notes are on the crystal's structure and ground state.", "The magnetic order is undecided, since the lowest states are too close to rank with confidence."]}, "run_times": {"this_property": ["r²SCAN+U single point, 18 runs (spin-polarised): from 16 s (20 atoms, 81 k-points) to 2.1 min (40 atoms, 48 k-points) on 16 vCPUs, summing to 16 min.", "UppASD, classical Heisenberg Monte Carlo temperature scan with the model's ground state and spin waves (1 spin and 7 couplings per cell, supercells of some thousands of spins): 13 s on 16 vCPUs (Intel Xeon).", "Together these used 4.3 vCPU-hours."]}}